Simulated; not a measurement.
{"formula": "Am4O4S3", "space_group": "Amm2", "property": "relaxed structure and formation energy", "method": {"name": "r²SCAN", "program": "dft", "known_error": "On compounds of Pa to Cm in our tests, with or without rVV10, it missed over 50 measured formation enthalpies by 0.07 to 0.08 eV per atom and 147 volumes by 2.2% on average."}, "notes": ["DFT took every step of the relaxation. No distortion of lower symmetry was looked for, except any that an order of spins or orbitals brings, so the crystal may be unstable against one.", "The values with spin–orbit coupling rest on a further run, with no atom moved and the spins started along c. All the others leave it out. With Pa to Cm we haven't tested the coupling's effect on the formation energy against measurement, and it can differ much between functionals and between programs.", "The hull is built from a list of measured and predicted phases of these elements, in the same method. Most of those were relaxed by a learned potential and then loosely by DFT, which in a few left the potential's cell as it was.", "In our tests the cohesive energies of Th to Cm missed by up to 1 eV per atom.", "The density takes Am's mass number as 243.", "The states at the Fermi level are averaged over about 0.1 eV.", "A label such as Am1 counts that element's sites, in the structure's order.", "Nearly all the compounds of Am from which the hull is built are copies of like elements' compounds, so a missing competing phase is likelier than usual.", "A partly filled 5f shell has several states in r²SCAN, and a calculation can end in one that is up to 0.1 eV per atom above the lowest, with another gap and another ranking of the magnetic orders. In our tests against measurement, r²SCAN bound trivalent americium too weakly, by about 0.8 eV for each Am atom, and tetravalent by 0.4. So it can make americium divalent where it really isn't.", "The moments on americium are the spins alone, without the orbital moment. In trivalent americium, the usual kind, the orbital moment cancels the spin, so americium may really have no moment.", "Americium has no stable isotope, so this crystal is radioactive.", "r²SCAN puts the filled 5f levels of americium too high and the empty ones too low, which can close a gap, and then makes its magnetic order unreliable.", "Without a U, r²SCAN can turn an insulating oxide or halide with moments into a metal.", "r²SCAN can give a metal moments that are too large, or that the real one lacks, and can choose the wrong order."], "caution": "Some of these results are doubtful; see the notes after them.", "structure": {"cell": {"a": 8.28, "b": 3.887, "c": 12.418}, "sites": [["Am", "2a", 0, 0, 0], ["Am", "2b", 0.5, 0, 0.0278], ["Am", "4c", 0.2342, 0, 0.7011], ["O", "2a", 0, 0, 0.5966], ["O", "2b", 0.5, 0, 0.6321], ["O", "4c", 0.2424, 0, 0.0947], ["S", "2a", 0, 0, 0.323], ["S", "4c", 0.3704, 0, 0.3636]], "relaxed_in": "r²SCAN", "before_relaxation": {"source": "a guess, made by putting other elements into another crystal's structure, with its cell estimated from like compounds, by learned potentials and a fit to DFT's volumes", "space_group": "Amm2", "cell": {"a": 8.286, "b": 3.895, "c": 12.524}, "sites": [["Am", "2a", 0, 0, 0], ["Am", "2b", 0.5, 0, 0.0165], ["Am", "4c", 0.2359, 0, 0.6905], ["O", "2a", 0, 0, 0.5933], ["O", "2b", 0.5, 0, 0.6196], ["O", "4c", 0.2444, 0, 0.0884], ["S", "2a", 0, 0, 0.3177], ["S", "4c", 0.3687, 0, 0.3548]]}}, "values": {"formation_energy_eV_per_atom": -2.642, "energy_above_hull_meV_per_atom": 25, "cohesive_energy_eV_per_atom": 5.31, "band_gap_eV": 0.0, "states_at_fermi_level_per_eV_per_atom": 0.39, "unenhanced_sommerfeld_coefficient_mJ_per_K2_per_mol_of_atoms": 0.93, "density_g_per_cm3": 9.41, "volume_Å3_per_atom": 18.17, "magnetic_order": "ferromagnetic", "kind_of_order_is_decided_in_this_method": true, "net_moment_μB_per_formula_unit": 24.0, "formation_energy_with_spin_orbit_eV_per_atom": -2.71, "band_gap_with_spin_orbit_eV": 0.0, "states_at_fermi_level_with_spin_orbit_per_eV_per_atom": 1.04, "dimensions_of_bonding": 3, "is_polar": true, "nearest_neighbours_Å": {"S–S": 2.15, "Am–O": 2.28, "Am–S": 2.93}, "neighbours": {"Am1": "4 O (2 at 2.28 and 2 at 2.33 Å) and 2 S at 2.93 Å", "Am2": "4 O (2 at 2.29 and 2 at 2.34 Å) and 4 S at 3.01 Å", "Am3": "4 O (1 at 2.33, 2 at 2.35 and 1 at 2.36 Å) and 4 S (2 at 3.02 and 2 at 3.14 Å)", "O1 and O3": "4 Am at 2.28 to 2.35 Å", "O2": "4 Am (2 at 2.34 and 2 at 2.36 Å)", "S1": "6 Am (2 at 2.93 and 4 at 3.14 Å)", "S2": "1 S at 2.15 Å and 4 Am (2 at 3.01 and 2 at 3.02 Å)"}, "shortest_distances_of_other_pairs_Å": {"Am–Am": 3.64}, "lowest_mixture_of_other_formulas": [{"formula": "Am2O2S", "space_group": "P-3m1", "share_of_atoms": 0.909, "formation_energy_eV_per_atom": -2.934, "structure_is_by_analogy": true}, {"formula": "S", "share_of_atoms": 0.091}], "energy_above_that_mixture_meV_per_atom": 25}, "notes_on_the_results": {"notes": ["Through its 4 O and 2 S, Am1 shares edges with 8 Am, and corners with 6 Am (Am–O/S–Am 128 to 141°). Through its 4 O and 4 S, Am2 shares faces with 2 Am, edges with 6 Am, and corners with 6 Am. Through its 4 O and 4 S, Am3 shares faces with 3 Am, edges with 6 Am, and corners with 7 Am.", "The formation energy is relative to distorted double hcp Am (antiferromagnetic in r²SCAN, unlike the real metal), O₂ molecules and orthorhombic S₈.", "Another structure of this formula, one built by analogy in space group Pbam, lies 56 meV per atom above the crystal.", "The relaxed crystal is itself among the listed phases, one built by analogy with a form of Sm₄O₄Se₃.", "Spin–orbit coupling's change in the states at the Fermi level is so large that it may come from a sharp peak in the density of states, and is then unreliable."]}, "run_times": {"relaxation_and_ground_state": ["r²SCAN single point (11 atoms, 48 k-points, spin-polarised): 40 s on 4 vCPUs (AMD EPYC).", "r²SCAN single point, 23 runs (spin-polarised): from 34 s (11 atoms, 240 k-points, light settings) to 27 min (44 atoms, 160 k-points) on 16 vCPUs, summing to 77 min.", "r²SCAN relaxation, 3 runs (spin-polarised): from 2.9 min (11 atoms, 240 k-points, 7 steps) to 27 min (44 atoms, 56 k-points, 8 steps) on 16 vCPUs (AMD EPYC), summing to 37 min.", "r²SCAN single point with band energies, 2 runs (11 atoms, 640 k-points, spin-polarised): 2.3 min (bands at 217 k-points) and 3.7 min (bands at 27 k-points) on 16 vCPUs.", "r²SCAN single point with density of states (11 atoms, 96 k-points, 768-point k-mesh for the density of states, spin-polarised): 43 s on 16 vCPUs (AMD EPYC).", "r²SCAN+SOC single point with density of states (11 atoms, 96 k-points, 768-point k-mesh for the density of states): 7.1 min on 16 vCPUs (Intel Xeon).", "Together these used 34 vCPU-hours."]}}